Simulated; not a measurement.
{"formula": "BaZn3V2O8(OH)2", "space_group": "R-3m", "property": "point defect", "of": {"defect": "O vacancy", "site": ["O", "18h", 0.1607, 0.8393, 0.562]}, "method": {"name": "HSE06 supercell at one k-point, with the atoms held where r²SCAN left them after a search in PBEsol, and corrected for its size", "program": "VASP 6.6.1, with our DFT code for the band gap and the permittivities, and pydefect 0.10.1 for the correction", "known_error": "Seven anion vacancies' levels were 0.5 eV from measured ones on average."}, "notes": ["Only the nearest neighbours are listed, so longer bonds may be left out.", "In such a compound of V, HSE06's gap may be too wide as well as too narrow, and the levels' depths err with it.", "The remaining notes are on the crystal's structure and ground state.", "In our tests on thirteen oxides of pentavalent V, the gap in r²SCAN was from 13% narrower than the measured one to 30% wider, and more often wider."], "caution": "Some of these results are doubtful; see the notes after them.", "structure": {"cell": {"a": 5.941, "c": 20.941}, "sites": [["Ba", "3a", 0, 0, 0], ["Zn", "9d", 0.5, 0, 0.5], ["V", "6c", 0, 0, 0.4121], ["O", "6c", 0, 0, 0.2102], ["O", "6c", 0, 0, 0.3326], ["O", "18h", 0.1607, 0.8393, 0.562], ["H", "6c", 0, 0, 0.2577]], "relaxed_in": "r²SCAN", "starting_structure": "a measured one from the Crystallography Open Database"}, "values": {"host_band_gap_eV": 4.66, "stable_charges": null, "transition_levels": [{"charges": "+2/+1", "above_valence_band_eV": 3.0, "below_conduction_band_eV": 1.66}, {"charges": "+1/-1", "above_valence_band_eV": null, "below_conduction_band_eV": null}]}, "ground_state": {"method": "r²SCAN", "program": "our DFT code", "energy_above_hull_meV_per_atom": 0, "magnetic_order": "none"}, "notes_on_the_results": {"notes": ["By its imaginary polar vibration the perfect crystal would distort at 0 K, and these numbers are for the undistorted form.", "Charges from +2 to −2 were calculated, in a supercell of 72 atoms whose images lie 9.8 Å apart. There, at one mean-value k-point, away from Γ, VASP relaxed twelve defect structures with PBEsol, and then, with r²SCAN, the best at each charge that the defect held. A relaxation stops, often at its first step in the second functional, once it is predicted to gain under 4 meV more in the first or 8 meV in the second, and that gain is counted. One that runs out of steps may have up to 50 meV left. The size correction (after Kumagai and Oba) uses a static permittivity taken as 12 to 54 by axis. In our DFT code's perturbation theory with r²SCAN a polar vibration is imaginary, at 21i cm⁻¹, so the crystal has no static permittivity of its own, and that vibration is taken as real and very soft. Of three sites it is on the one that is lowest at a charge of +2, by 0.01 and 1.62 eV in PBEsol. Its other charges were started only there, and on another site its levels may differ.", "VASP then ran HSE06 on five of the defect's structures and on the perfect cell, with the atoms held. Those are the states that were stable in r²SCAN or might become so, and the hybrid hasn't tested any other charge. The valence-band top is the perfect cell's highest level, moved by r²SCAN's step from its k-point to the true top, and the gap of 4.7 eV is HSE06's by our DFT code.", "The study in r²SCAN has these doubts. At a charge of −1, but for the move of the conduction-band bottom to HSE06's, electrons are bound hardly more deeply than in the perfect crystal, if at all, and may lie on the host. So that charge isn't counted. Whether a charge more negative than +1 is stable isn't known, since that turns on an energy that this method can't give. The hybrid ran only on its structures, so a level beside a charge of −1 isn't settled here either.", "At a charge of 0 it was run only without spin, between two states that have spin. So a lower state there may have been missed, and the level that skips it isn't settled.", "As the Fermi level rises through the gap, the defect's charge seems to go from +2 to +1, then −1. (+2/+1) lies 3.00 eV above the valence-band top and 1.66 eV below the conduction-band bottom. (+1/−1) isn't settled, and came out 3.30 eV above the valence-band top and 1.35 eV below the conduction-band bottom. It takes more than one electron at once (negative U), and there the charge 0 lies 0.35 eV higher.", "Counting from the valence-band top, the study from r²SCAN's energies, in the same gap, has (+2/+1) at 3.07 eV; (+1/−1) at 3.36 eV. Not all of that study's levels are settled.", "At a charge of +2, one O atom nearby moves 1.4 Å, to lie between two empty sites, and then has 2 V at 1.82 to 1.86 Å and 1 Zn at 2.19 Å, while 2 other O atoms move 0.9 to 1.2 Å towards the site. At a charge of +1, with one unpaired electron and 71% of the atoms' spin on one V, one O atom nearby moves 1.5 Å, to lie between two empty sites, and then has 2 V at 1.84 to 1.89 Å and 1 Zn at 2.14 Å, while 2 other O atoms move 0.9 to 1.0 Å towards the site. At a charge of −1, with one unpaired electron and 88% of the atoms' spin on one V, one Zn atom nearby moves 1.1 Å towards the site, and then has 3 O at 2.04 to 2.11 Å.", "At a charge of +1, HSE06 leaves a force of 1.4 eV/Å, net of any in the perfect cell, on an atom, so that state might gain up to some tenths of an eV by relaxing."]}, "run_times": {"this_property": ["Our DFT code, r²SCAN single point (18 atoms, 50 k-points): 10 s on 4 vCPUs (AMD EPYC).", "Our DFT code, HSE06 single point with band energies (18 atoms, 25 k-points, bands at 3 k-points): 56 s on 16 vCPUs (AMD EPYC).", "Our DFT code, r²SCAN single point with band energies (18 atoms, 108 k-points, bands at 4 k-points): 11 s on 4 vCPUs (AMD EPYC).", "Our DFT code, r²SCAN DFPT Γ-point phonons, permittivity and Born charges with their ground state (18 atoms, 50 k-points, further k-points of its own for the field's response): 32 s on 16 vCPUs (AMD EPYC).", "pydefect, finite-size charge corrections, 18 runs: 2 to 3 s each on 4 vCPUs (AMD EPYC), summing to 48 s.", "Its runs, timed or not, include those on the perfect crystal, and the semilocal search for the defect's structures."]}}